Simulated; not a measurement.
{"formula": "Ca3Ga2Si3O12", "space_group": "Ia-3d", "property": "elastic stiffness", "method": {"name": "r²SCAN, from the stresses under strains of about 1% with the atoms relaxed, at 0 K", "program": "dft", "known_error": "In our tests of r²SCAN on semiconductors and insulators without moments, the bulk modulus was typically 6% from the measured one (167 crystals), and the shear modulus 4%, mostly too high (57)."}, "notes": ["The constants are the independent ones, in Voigt's notation.", "The first three moduli are a polycrystal's, as Hill's means of Reuss's and Voigt's bounds, and they give the sound speeds and the Debye temperature. The hydrostatic bulk modulus is a single crystal's, in the limit of zero pressure. The minimum conductivity is Cahill's estimate of what vibrations alone would carry in the same solid fully disordered, at high temperature, and isn't the crystal's.", "An elastically stable crystal can still have unstable vibrations.", "The remaining notes are on the crystal's structure and ground state.", "The gap in r²SCAN is typically 20 to 30% too narrow, by our tests."], "structure": {"cell": {"a": 11.982}, "sites": [["Ca", "24c", 0.125, 0, 0.25], ["Ga", "16a", 0, 0, 0], ["Si", "24d", 0.375, 0, 0.25], ["O", "96h", 0.0388, 0.0477, 0.6542]], "relaxed_in": "r²SCAN", "starting_structure": "a calculated one from the Materials Project"}, "values": {"bulk_modulus_GPa": 164, "shear_modulus_GPa": 93.6, "young_modulus_GPa": 236, "poisson_ratio": 0.26, "elastically_stable": true, "elastic_constants_GPa": {"C11": 298, "C12": 96.8, "C44": 89.2}, "density_g_per_cm3": 4.14, "hydrostatic_bulk_modulus_GPa": 164, "bulk_modulus_bounds_GPa": [164, 164], "shear_modulus_bounds_GPa": [93.4, 93.8], "universal_anisotropy_index": 0.02, "bulk_over_shear_modulus": 1.75, "young_moduli_along_x_y_z_GPa": [251, 251, 251], "linear_compressibilities_along_x_y_z_per_TPa": [2.03, 2.03, 2.03], "longitudinal_sound_speed_km_per_s": 8.35, "transverse_sound_speed_km_per_s": 4.76, "mean_sound_speed_km_per_s": 5.29, "debye_temperature_K": 713, "minimum_lattice_thermal_conductivity_W_per_m_K": 2.0}, "ground_state": {"method": "r²SCAN", "program": "dft", "energy_above_hull_meV_per_atom": 0, "magnetic_order": "none"}, "run_times": {"this_property": ["r²SCAN relaxation in a fixed cell for the elastic constants, 3 runs (80 atoms, 3×3×3 k-mesh): from 19 s (1 step) to 82 s (6 steps) on 16 vCPUs (AMD EPYC), summing to 2.6 min."]}}